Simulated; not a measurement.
{"formula": "CsZn2AsH2", "space_group": "Cmcm", "property": "refractive index and optical absorption", "method": {"name": "r²SCAN by independent particles, moved to HSE06's gap, without excitons, local fields, phonons or spin–orbit coupling", "program": "dft", "known_error": "In our tests on 54 crystals with direct gaps over 1.2 eV, it missed the refractive index measured below the gap by 3% on average, while Abbe numbers were about a quarter too high, and absorption near the edge was often only half the measured."}, "notes": ["The onsets share the error of HSE06's gap. In our tests on 150 semiconductors to which it gave 1 to 4 eV, HSE06 missed the measured gap by 0.3 eV on average, and was up to about 1 eV too narrow in ionic ones.", "Coordinates of k are in the reciprocal axes of the conventional cell.", "The remaining notes are on the crystal's structure and ground state.", "The gap in r²SCAN is typically 20 to 30% too narrow, by our tests."], "values": {"refractive_index_at_long_wavelengths": 2.21, "electronic_permittivity": 4.9, "refractive_index_at_589_nm": 2.34, "refractive_index_at_589_nm_by_polarisation": {"along a": 2.25, "along b": 2.37, "along c": 2.41}, "birefringence_at_long_wavelengths": 0.131, "birefringence_at_589_nm": 0.165, "abbe_number": 12, "onset_of_direct_absorption_at_1_per_μm_eV": 3.41, "onset_above_band_gap_eV": 0.7, "onset_of_direct_absorption_at_10_per_μm_eV": 3.91, "direct_absorption_at_589_nm_per_μm": 0, "efficiency_of_an_ideal_solar_cell_0.5_μm_thick_by_direct_absorption_percent": 1.9}, "structure": {"cell": {"a": 7.897, "b": 13.571, "c": 5.034}, "sites": [["Cs", "4c", 0, 0.1804, 0.25], ["Zn", "8e", 0.3317, 0, 0], ["As", "4c", 0, 0.6284, 0.25], ["H", "8g", 0.2013, 0.9517, 0.25]], "relaxed_in": "r²SCAN", "starting_structure": "a calculated one from the Alexandria database"}, "ground_state": {"method": "r²SCAN", "program": "dft", "energy_above_hull_meV_per_atom": 19, "magnetic_order": "none"}, "notes_on_the_results": {"notes": ["Every transition is moved up by 0.63 eV, which makes the least direct gap 2.87 eV, as in HSE06. The band gap in HSE06 is 2.71 eV, and without phonons nothing is absorbed between the two.", "The transition across r²SCAN's least direct gap, at the zone-boundary point k = (0, 1, 0), is forbidden or nearly so: its Kane energy 2|p|²/m is under 0.01 eV. The first transition at that point whose mean Kane energy is 1 eV or more lies 0.91 eV higher.", "Direct absorption that is under 1 per μm, but can still matter in a thick piece, begins at the least direct gap of 2.87 eV.", "Some polarisation reaches 1 per μm at 3.13 eV, and at 3.42 eV all of them do, a spread of 0.29 eV. By axis, it is first reached at 3.42 eV along a, 3.13 eV along b and 3.38 eV along c. In between, the strongest absorption falls back to 1.0 per μm, at 3.38 eV.", "Up to 10 eV, the mean ε₂, smoothed by 0.1 eV, has peaks of 11 at 5.0 eV and 12 at 5.7 eV.", "Sunlight (AM1.5G) offers 3.9 mA/cm² above the band gap of 2.71 eV, of which a film 500 nm thick on a mirror, with no reflection at its front, absorbs 0.9 by direct transitions. With only the radiative loss of a perfect absorber with that gap, a film's efficiency would be 1.9%.", "The remaining notes are on the crystal's structure and ground state.", "The crystal's relaxation began in space group P2_1/m with 12 atoms in the primitive cell, and ended within 0.03 Å of the higher symmetry of space group Cmcm."]}, "run_times": {"this_property": ["HSE06 single point with band energies (12 atoms, 45 k-points, bands at 4 k-points): 21 s on 16 vCPUs (AMD EPYC).", "r²SCAN single point with independent-particle optics (12 atoms, 70 k-points, 101 bands, k·p interpolation between the k-points): 41 s on 4 vCPUs (AMD EPYC).", "r²SCAN single point with independent-particle optics (12 atoms, 70 k-points, 1 k-point for the optics, 21 empty bands): 12 s on 4 vCPUs (AMD EPYC).", "Together these used 9.1 vCPU-minutes."]}}